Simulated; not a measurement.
{"fragment": "Mo(HI)(NH)I3", "formula": "MoH2NI4", "face": "β-Mo₂N(001)", "about": "Part of a network of reactions for the thermal atomic layer deposition of Mo2N on itself. The slab was cut from the crystal at rev-vdW-DF2's lattice (a = 4.244, c = 7.987 Å), and is 10.3 Å thick, with its lowest 67% of atoms held and Mo and N outermost. In rev-vdW-DF2 it had the lowest surface energy of 12 endings with the film's own formula, of 8 low-index faces that aren't polar, each in its smallest cell. In rev-vdW-DF2's tests of this slab with Cl, CO and an adatom, a finer k-mesh than the energies' moved an energy of adsorption by up to 0.03 eV (1.3%), a wider cell (where the site was the same) by 0.01 eV (0.4%), and more held layers by 0.01 eV (0.6%), where the percentages are of those energies' mean size. In rev-vdW-DF2 3.5% of the bulk crystal's phonon modes are imaginary, down to 125i cm⁻¹, so it may distort, though this slab didn't. By that functional's static energies this ending would take up more N wherever the film is stable, so a lone fragment here binds to a face that would probably be partly covered. Vibrations are taken on a rigid slab, so by the reduced mass the stretch of a bond to one of its N, other than H's, can be a quarter or more too low. The film is taken to be this form of the crystal, though it may grow in another, or be amorphous.", "method": "Plane-wave PAW DFT. rev-vdW-DF2 made the structures and vibrations, from starts that learned potentials proposed, and r²SCAN+rVV10, optB88-vdW and RPBE are single points on those structures. optB88-vdW is close kin to rev-vdW-DF2, so their agreement shows little, and RPBE has no dispersion, so it binds large fragments too weakly. A star marks what is adsorbed. Each fragment is alone in its cell on a clean face, where a film that grows is crowded and rough. Energies are electronic, with no zero-point energy unless they say so. The slab is Mo72N36, with its lowest 72 atoms held, in a cell of 1.08 nm² by 27.5 Å, with a dipole correction. Its k-mesh is 2×2 shifted for structures and 3×3 shifted for energies, which are extrapolated from a Gaussian smearing of 0.2 eV. Each energy had a search for lower electronic states. rev-vdW-DF2's also tested for a magnet, and the other methods have spin only where it found one. Free molecules and solids were relaxed in rev-vdW-DF2 too, in cells and meshes of their own, and each method has one cutoff for them and the slab. Atoms count as bonded within 1.22 times the sum of their covalent radii plus 0.1 Å, and hollows of different stacking aren't told apart. Wavenumbers are with the slab held still, so by the reduced mass the stretch of a bond to one of its atoms is too low, by up to about half where that atom is much the lighter.", "search": "The learned potential PET-MAD relaxed 112 starts, which were made by docking it at random sites. It then tried 96 changes to the lowest. Another learned potential relaxed 144 more starts. DFT relaxed 3 of the proposed structures.", "known_errors": ["Against 9 binding energies of H, O and small molecules on Ru, Rh and Ir, derived from measurements, the mean absolute error was 0.33 eV (29% of the mean size) in rev-vdW-DF2, 0.49 (43%) in r²SCAN+rVV10, 0.33 (29%) in optB88-vdW and 0.29 (25%) in RPBE. In rev-vdW-DF2, all of them were too strong. RPBE's error is mostly that of NH₃ and two alkanes, which it binds too weakly or not at all. In rev-vdW-DF2, 7 differences between them of over 0.2 eV (0.61 on average) were 25% off, and 100% had the right sign. So rev-vdW-DF2 missed our pass mark (0.2 eV and 25%, with differences under 50% off and 85% right in sign). Trends between faces are barely tested. No measured case had a halogen, a precursor or a large ligand, or was on Mo or a compound.", "In all 26 whole reactions that were checked against tabulated enthalpies (of metal halides, carbonyls and RuO₄), all four methods put the way from the gaseous precursor to the film too far uphill, by a mean 1.6 to 1.9 eV a molecule (47% to 57% of the mean size). Their spread doesn't show this error, and how it's shared among the steps is unknown.", "A random 75 early fragments were searched again, about three times as hard and from another seed. In rev-vdW-DF2 that found a state over 0.1 eV lower (3% of a mean formation energy) in 6 of them, by at most 0.8 eV. The larger ones among them had had about 50 to 65 starts on PET-MAD, where later ones have 112."], "first_starts_that_became_something_else_on_PET-MAD": {"Mo(NH)I2* + H* + 2 I*": 40, "Mo(NH)I3* + H* + I*": 13, "Mo(NH)I* + H* + 3 I*": 10, "Mo(HI)(NH)I* + 2 I*": 9, "others": 32}, "formation_energy_eV": {"reaction": "Mo(solid) + 4 HI(g) + NH3(g) → Mo(HI)(NH)I3* + 2.5 H2(g)", "rev-vdW-DF2": -6.45, "r²SCAN+rVV10": -7.03, "optB88-vdW": -6.76, "RPBE": -3.8, "range": "3.23 eV, 54% of their mean size (0.58 eV without RPBE)", "signs": "agree"}, "in_rev-vdW-DF2": {"bonded": "Mo to 4 Mo; I to 1 Mo (×2); I to 2 Mo; N to 1 Mo", "bonds_to_the_slab_Å": {"Mo1–Mo(s)": [2.66, 2.83, 2.98, 3.28], "I4–Mo(s)": [2.81], "I5–Mo(s)": [2.84, 3.06], "I6–Mo(s)": [2.8], "N7–Mo(s)": [1.97]}, "own_bonds_Å": {"Mo1–I2": 2.96, "I2–H3": 1.65, "Mo1–I4": 3.0, "Mo1–I5": 3.02, "Mo1–I6": 2.93, "Mo1–N7": 1.92, "N7–H8": 1.03}, "bader_charge_e": -1.16, "bader_charges_e": {"Mo1": 0.85, "I2": 0.12, "H3": -0.06, "I4": -0.42, "I5": -0.42, "I6": -0.44, "N7": -1.14, "H8": 0.36}, "work_function_eV": {"clean": 4.15, "with_it": 3.75}, "d_band_centre_of_the_bonded_atoms_when_clean_eV": -0.31, "largest_move_of_a_slab_atom_Å": 0.28, "wavenumbers_cm-1": "24 31 35 42 45 56 64 66 75 87 105 114 116 137 171 191 238 359 474 510 650 828 2067 3360", "structure_Å": "Mo1 0.00 0.00 1.83; I2 0.19 -0.26 4.77; H3 1.42 0.77 5.17; I4 -2.17 -1.94 2.54; I5 2.30 1.93 2.13; I6 -2.01 2.05 2.42; N7 1.12 -1.56 1.85; H8 1.48 -2.12 2.63; Mo(s) -1.84 -1.76 -0.25; Mo(s) 1.10 1.14 -0.32; Mo(s) -1.81 1.16 -0.23; Mo(s) 1.06 -1.78 -0.11; Mo(s) 4.12 1.28 -0.25"}, "doubts": ["Some of these results are doubtful; see the notes after them."], "notes_on_the_results": {"doubts": ["It had the program's warning on its electronic state: density in vacuum.", "In DFT 2 of its 3 starts didn't stay whole, and the lowest of those became Mo(HI)(NH)I* + 2 I*, so this minimum may be a high and short-lived one, whose energy is no guide to how strongly the face binds it."]}, "run_times": ["a search for a fragment's poses with the learned potential PET-MAD (116 atoms): 1,262 s on 16 vCPUs (Intel Xeon).", "relaxations with a learned potential, and not DFT (116 atoms): 20 s on one shared H100.", "rev-vdW-DF2 relaxation of a slab, 4 runs (108 to 116 atoms): 56 to 832 s each on 16 vCPUs (AMD EPYC, Intel Xeon).", "rev-vdW-DF2 single point on a slab, with a search for lower electronic states, 3 runs (108 to 116 atoms): 31 to 1,487 s each on 16 vCPUs (AMD EPYC, Intel Xeon).", "r²SCAN+rVV10 single point on a slab, with a search for lower electronic states, 2 runs (108 to 116 atoms): 227 to 476 s each on 16 vCPUs (AMD EPYC).", "optB88-vdW single point on a slab, with a search for lower electronic states, 2 runs (108 to 116 atoms): 79 to 95 s each on 16 vCPUs (AMD EPYC, Intel Xeon).", "RPBE single point on a slab, with a search for lower electronic states, 2 runs (108 to 116 atoms): 78 to 122 s each on 16 vCPUs (AMD EPYC, Intel Xeon).", "rev-vdW-DF2 force constants of an adsorbate by finite differences in the DFT code, 2 runs (116 atoms): 593 to 874 s each on 16 vCPUs (AMD EPYC, Intel Xeon)."]}